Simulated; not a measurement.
{"formula": "SnIrS4", "space_group": "P2/m", "property": "relaxed structure and formation energy", "method": {"name": "r²SCAN+rVV10", "program": "dft", "known_error": "On layered crystals in our tests, it missed measured formation enthalpies by 0.08 eV per atom and volumes by 1.9% on average. Its competing phases and elements may have used any of our builds. Put on one zero, their energies agreed within 0.13 meV per atom in nine of ten, but about one magnetic run in fifty ended in another state."}, "notes": ["A learned potential took the relaxation's first steps, and DFT finished it. No distortion of lower symmetry was looked for, except any that an order of spins or orbitals brings, so the crystal may be unstable against one.", "The values with spin–orbit coupling rest on a further run, with no atom moved. All the others leave it out.", "The hull is built from a list of measured and predicted phases of these elements, in the same method. Most of those were relaxed by a learned potential and then loosely by DFT, which in a few left the potential's cell as it was.", "In our tests the cohesive energies of 22 transition metals missed by 0.4 eV per atom on average, and a compound carries its elements' errors in proportion.", "The states at the Fermi level are averaged over about 0.1 eV.", "A label such as S1 counts that element's sites, in the structure's order.", "Our list of phases has no other structure of this formula, so none was compared."], "caution": "Some of these results are doubtful; see the notes after them.", "values": {"formation_energy_eV_per_atom": -0.438, "energy_above_hull_meV_per_atom": 88, "cohesive_energy_eV_per_atom": 4.33, "band_gap_eV": 0.0, "states_at_fermi_level_per_eV_per_atom": 0.57, "unenhanced_sommerfeld_coefficient_mJ_per_K2_per_mol_of_atoms": 1.34, "density_g_per_cm3": 5.97, "volume_Å3_per_atom": 20.35, "magnetic_order": "none", "formation_energy_with_spin_orbit_eV_per_atom": -0.439, "band_gap_with_spin_orbit_eV": 0.0, "states_at_fermi_level_with_spin_orbit_per_eV_per_atom": 0.61, "dimensions_of_bonding": 2, "is_polar": false, "nearest_neighbours_Å": {"Ir–S": 2.34, "Sn–S": 2.55}, "neighbours": {"Sn": "6 S (2 at 2.55 and 4 at 2.58 Å) [SnS₆ octahedron, angles 81 to 99°]", "Ir": "6 S (2 at 2.34 and 4 at 2.40 Å) [IrS₆ octahedron, angles 81 to 99°]", "S1": "2 Ir at 2.40 Å and 1 Sn at 2.55 Å", "S2": "1 Ir at 2.34 Å and 2 Sn at 2.58 Å"}, "shortest_distances_of_other_pairs_Å": {"Sn–Ir": 3.62, "Sn–Sn": 3.66, "Ir–Ir": 3.66}, "lowest_mixture_of_other_formulas": [{"formula": "IrS2", "space_group": "Pnma", "share_of_atoms": 0.5, "formation_energy_eV_per_atom": -0.531, "structure_is_from": "the Materials Project"}, {"formula": "SnS2", "space_group": "P-3m1", "share_of_atoms": 0.5, "formation_energy_eV_per_atom": -0.521, "structure_is_from": "the Materials Project"}], "energy_above_that_mixture_meV_per_atom": 88}, "structure": {"cell": {"a": 6.246, "b": 3.656, "c": 6.559, "beta": 125.41}, "sites": [["Sn", "1a", 0, 0, 0], ["Ir", "1e", 0.5, 0.5, 0], ["S", "2m", 0.4975, 0, 0.235], ["S", "2n", 0.0409, 0.5, 0.7473]], "relaxed_in": "r²SCAN+rVV10", "before_relaxation": {"source": "a calculated one from the Open Quantum Materials Database", "space_group": "P2/m", "cell": {"a": 6.346, "b": 3.611, "c": 6.973, "beta": 108.5}, "sites": [["Sn", "1a", 0, 0, 0], ["Ir", "1e", 0.5, 0.5, 0], ["S", "2m", 0.419, 0, 0.1937], ["S", "2n", 0.1277, 0.5, 0.7914]]}}, "notes_on_the_results": {"notes": ["The crystal's relaxation moved far from the starting structure.", "Through its 6 S, Sn shares edges with 2 Sn and 4 Ir. Through its 6 S, Ir shares edges with 4 Sn and 2 Ir.", "The strongest bonds, judged by their lengths, form layers, and the shortest contact between those is S–S at 2.98 Å.", "The formation energy is relative to grey Sn, fcc Ir and orthorhombic S₈.", "No lower state came from starting with parallel or opposed spins."]}, "run_times": {"relaxation_and_ground_state": ["The learned potential PET-MAD, first guess at the structure, which DFT may not use (6 atoms): 22 s on 4 vCPUs (AMD EPYC).", "r²SCAN+rVV10 single point, 8 runs (6 atoms): from 8 s (60 k-points, spin-polarised) to 14 s (270 k-points, spin-polarised, light settings) on 4 vCPUs (AMD EPYC), summing to 81 s.", "r²SCAN+rVV10 single point, 4 runs (12 atoms, 144 k-points, spin-polarised, light settings): 7 to 9 s each on 16 vCPUs (AMD EPYC), summing to 32 s.", "r²SCAN+rVV10 relaxation, 4 runs (6 atoms): from 11 s (770 k-points, 6 steps) to 31 s (250 k-points, spin-polarised, 13 steps) on 16 vCPUs (AMD EPYC), summing to 73 s.", "r²SCAN+rVV10 single point with band energies (6 atoms, 378 k-points, bands at 484 k-points): 8 s on 16 vCPUs (AMD EPYC).", "r²SCAN+rVV10 single point with density of states (6 atoms, 150 k-points, 1,200-point k-mesh for the density of states): 9 s on 16 vCPUs (AMD EPYC).", "r²SCAN+rVV10+SOC single point with density of states (6 atoms, 150 k-points, 1,200-point k-mesh for the density of states): 19 s on 16 vCPUs (AMD EPYC).", "Together these used 44 vCPU-minutes."]}}